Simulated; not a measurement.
{"formula": "BaIrO4", "space_group": "P-1", "property": "phonon spectrum", "method": {"name": "harmonic phonons by finite displacements in r²SCAN", "program": "Our DFT code for the forces and phonopy 4.13 for the interpolation, with our own scripts for the force constants and sums", "known_error": "In our tests of r²SCAN, 11 of 136 crystals with a measured structure had an imaginary mode, and in 7 crystals whose lowest mode was at 20i to 73i cm⁻¹, VASP's lay within 9 cm⁻¹ of it."}, "notes": ["The force constants are from frozen waves at 8 distinct wavevectors, on a superlattice that is at least 11 Å across.", "The LO–TO splitting is from Born charges and ε∞ found by perturbation theory in our DFT code with PBEsol+U, on the crystal as relaxed in PBEsol+U, with a U of 2.5 eV on Ir, so the longitudinal modes and the highest frequency are less sure than the rest.", "The zone's boundary is listed only where a wave doubles the cell.", "The dispersion's lines are in the reciprocal axes of the conventional cell, and run from Γ up to the wave that doubles the primitive cell. A point with * is interpolated, which is least sure for the lowest branches, and can make a real mode imaginary. At ζ = 0 the longitudinal modes have their shift for that direction.", "A negative frequency is an imaginary one.", "Wavevectors q are in the reciprocal axes of the conventional cell.", "The values leave out spin–orbit coupling.", "The remaining notes are on the crystal's structure and ground state.", "The magnetic orders were compared without spin–orbit coupling, which is strong on Ir, and can change which is lowest.", "r²SCAN can choose the wrong magnetic order, or give one to a crystal that really has none."], "caution": "Some of these results are doubtful; see the notes after them.", "structure": {"cell": {"a": 5.677, "b": 6.207, "c": 6.346, "alpha": 102.33, "beta": 109.86, "gamma": 100.52}, "sites": [["Ba", "2i", 0.1447, 0.2479, 0.3365], ["Ir", "2i", 0.4966, 0.2516, 0.9962], ["O", "2i", 0.2091, 0.139, 0.7269], ["O", "2i", 0.3077, 0.9627, 0.0667], ["O", "2i", 0.3224, 0.6602, 0.6849], ["O", "2i", 0.3229, 0.5075, 0.0783]], "relaxed_in": "r²SCAN", "starting_structure": "a calculated one from the Alexandria database"}, "values": {"has_imaginary_modes": true, "most_imaginary_frequency_cm-1": -65, "most_imaginary_at": "q = (1/2, 0, 1/2)", "highest_frequency_cm-1": 802, "optical_frequencies_at_gamma_cm-1": [-47, 68, 88, 94, 108, 110, 122, 130, 149, 156, 179, 225, 251, 252, 280, 296, 302, 361, 378, 401, 404, 432, 447, 496, 500, 554, 591, 629, 679, 698, 703, 757, 789], "frequencies_at_zone_boundary_cm-1": {"q = (1/2, 0, 1/2)": [-65, 40, 52, 62, 80, 83, 99, 101, 108, 138, 146, 150, 154, 178, 226, 251, 260, 278, 303, 309, 358, 385, 402, 407, 430, 451, 495, 503, 562, 591, 636, 696, 698, 708, 758, 790], "q = (0, 0, 1/2)": [-48, 34, 56, 69, 83, 83, 102, 105, 109, 131, 139, 145, 149, 178, 223, 253, 256, 283, 300, 313, 361, 384, 403, 408, 423, 448, 497, 498, 556, 598, 633, 683, 689, 738, 777, 802], "q = (1/2, 0, 0)": [-44, 45, 58, 64, 73, 75, 96, 120, 121, 126, 130, 147, 154, 178, 228, 253, 267, 279, 303, 304, 360, 382, 402, 422, 425, 449, 496, 506, 562, 584, 623, 684, 689, 733, 771, 798], "q = (0, 1/2, 0)": [37, 45, 65, 69, 86, 95, 103, 111, 116, 123, 161, 163, 171, 184, 204, 246, 257, 269, 298, 328, 361, 365, 415, 425, 437, 440, 480, 498, 597, 624, 647, 672, 713, 714, 761, 783], "q = (0, 1/2, 1/2)": [41, 54, 60, 73, 91, 100, 104, 110, 111, 116, 149, 157, 170, 185, 218, 240, 251, 255, 303, 316, 357, 357, 420, 422, 438, 442, 479, 496, 593, 608, 648, 680, 716, 726, 761, 783], "q = (1/2, 1/2, 1/2)": [45, 58, 78, 83, 85, 93, 100, 105, 117, 122, 148, 164, 170, 187, 211, 245, 250, 254, 297, 327, 359, 366, 413, 421, 438, 440, 482, 490, 574, 612, 646, 679, 706, 709, 762, 784], "q = (1/2, 1/2, 0)": [48, 63, 65, 81, 89, 91, 94, 109, 120, 127, 151, 156, 171, 183, 218, 240, 251, 267, 294, 313, 358, 368, 420, 424, 437, 443, 483, 491, 577, 620, 650, 672, 710, 711, 761, 784]}, "dispersion_cm-1": {"(ζ, 0, 0)": {"ζ = 0": [-46, 0, 0, 0, 68, 88, 96, 108, 110, 122, 149, 154, 156, 187, 225, 252, 257, 280, 300, 302, 361, 381, 403, 404, 434, 447, 496, 504, 555, 591, 629, 680, 698, 726, 770, 789], "ζ = 1/4*": [-45, 29, 38, 61, 70, 85, 93, 95, 118, 123, 144, 152, 157, 182, 227, 252, 262, 279, 300, 305, 361, 382, 402, 410, 432, 448, 496, 505, 558, 588, 627, 681, 694, 730, 770, 794], "ζ = 1/2": [-44, 45, 58, 64, 73, 75, 96, 120, 121, 126, 130, 147, 154, 178, 228, 253, 267, 279, 303, 304, 360, 382, 402, 422, 425, 449, 496, 506, 562, 584, 623, 684, 689, 733, 771, 798]}, "(0, ζ, 0)": {"ζ = 0": [0, 0, 0, 60, 68, 88, 97, 108, 113, 122, 149, 156, 159, 204, 225, 252, 252, 280, 302, 320, 361, 378, 404, 410, 433, 447, 496, 503, 585, 591, 629, 680, 698, 705, 767, 789], "ζ = 1/4*": [23, 28, 59, 62, 84, 97, 98, 111, 114, 125, 136, 142, 171, 217, 225, 232, 252, 277, 299, 325, 360, 370, 409, 417, 430, 452, 484, 504, 590, 609, 635, 676, 707, 709, 764, 786], "ζ = 1/2": [37, 45, 65, 69, 86, 95, 103, 111, 116, 123, 161, 163, 171, 184, 204, 246, 257, 269, 298, 328, 361, 365, 415, 425, 437, 440, 480, 498, 597, 624, 647, 672, 713, 714, 761, 783]}, "(0, 0, ζ)": {"ζ = 0": [-46, 0, 0, 0, 68, 88, 96, 108, 117, 122, 138, 149, 156, 194, 225, 252, 252, 280, 300, 302, 361, 385, 402, 404, 432, 447, 496, 500, 554, 591, 629, 682, 698, 732, 776, 789], "ζ = 1/4*": [-45, 22, 34, 55, 78, 82, 95, 108, 112, 127, 138, 148, 151, 188, 224, 253, 254, 281, 296, 311, 361, 384, 402, 406, 429, 448, 496, 499, 555, 594, 631, 681, 696, 735, 775, 797], "ζ = 1/2": [-48, 34, 56, 69, 83, 83, 102, 105, 109, 131, 139, 145, 149, 178, 223, 253, 256, 283, 300, 313, 361, 384, 403, 408, 423, 448, 497, 498, 556, 598, 633, 683, 689, 738, 777, 802]}}, "density_of_states": {"bin_width_cm-1": 50, "percent_of_modes": [4, 14, 14, 5, 7, 7, 4, 6, 10, 6, 1, 4, 4, 4, 4, 6, 0], "percent_imaginary": 0.7}, "mean_frequency_cm-1": null, "zero_point_energy_meV_per_atom": null, "vibrational_entropy_J_per_K_mol_atoms": null, "isochoric_heat_capacity_J_per_K_mol_atoms": null}, "ground_state": {"method": "r²SCAN", "program": "our DFT code", "energy_above_hull_meV_per_atom": 71, "magnetic_order": "antiferromagnetic", "kind_of_order_is_decided_in_this_method": false}, "notes_on_the_results": {"notes": ["There are imaginary modes at 4 of the 8 wavevectors that were calculated. The lowest calculated mode is 65i cm⁻¹ at q = (1/2, 0, 1/2). It has 35% of its kinetic energy on Ba, 34% on Ir and 30% on O, and moves the atoms mostly along b. O moves furthest. So the crystal would distort at 0 K, unless zero-point motion prevents it. Heat can make such a structure stable, which harmonic phonons can't show.", "The optical frequencies at Γ are without the shift of the longitudinal modes, which takes none above the highest.", "The sums over the modes don't count as values, since they need every mode to be real. With every imaginary mode, which is 0.7% of all, taken as a real one of the same size, the sums over the zone give a mean frequency of 333 cm⁻¹, a zero-point energy of 61.9 meV per atom, and at 298 K an entropy of 24.3 and a heat capacity of 19.4 J/(K·mol of atoms). The lowest gap in the spectrum runs from 283 to 293 cm⁻¹.", "The forces are those of its calculated antiferromagnetic order at 0 K.", "The remaining notes are on the crystal's structure and ground state.", "The crystal's relaxation began in space group C2/c with 12 atoms in the primitive cell, and didn't keep that symmetry.", "The magnetic order is undecided, since the lowest states are too close to rank with confidence.", "Without a U, the gap in r²SCAN of a compound with moments on an open d shell can be several times too narrow."]}, "run_times": {"this_property": ["Our DFT code, r²SCAN single point, 163 runs (spin-polarised): from 29 s (24 atoms, 144 k-points) to 3.2 min (48 atoms, 72 k-points) on 16 vCPUs, summing to 3.4 h.", "Our DFT code, PBEsol+U single point, 7 runs (24 atoms, spin-polarised): from 16 s (24 k-points) to 21 s (18 k-points, light settings) on 4 vCPUs (AMD EPYC), summing to 2.1 min.", "Our DFT code, PBEsol+U single point, 2 runs (24 atoms, spin-polarised): 24 s (100 k-points) and 31 s (144 k-points) on 16 vCPUs (AMD EPYC).", "Our DFT code, PBEsol+U search for the lowest filling of the orbitals, 2 runs (24 atoms, 8 k-points, spin-polarised, light settings): 13 to 16 s each on 4 vCPUs (AMD EPYC).", "Our DFT code, PBEsol+U relaxation (24 atoms, 60 k-points, spin-polarised, 16 steps): 77 s on 16 vCPUs (AMD EPYC).", "Our DFT code, PBEsol+U single point with band energies, 2 runs (24 atoms, 100 k-points, spin-polarised): 32 s (bands at 59 k-points) and 58 s (bands at 198 k-points) on 16 vCPUs (AMD EPYC).", "Our DFT code, PBEsol+U DFPT permittivity and Born charges with their ground state (24 atoms, 100 k-points, 240-point k-mesh for the field's response in a reduced basis, spin-polarised): 8.5 min on 32 vCPUs (AMD EPYC).", "phonopy, phonon spectrum and thermal properties from given force constants (12 atoms): 6 s on 4 vCPUs (AMD EPYC).", "phonopy, phonon density of states from given force constants (12 atoms): 3 s on 4 vCPUs (AMD EPYC).", "phonopy, phonon dispersion from given force constants (12 atoms): 1 s on 4 vCPUs (AMD EPYC).", "Together these used 60 vCPU-hours."]}}